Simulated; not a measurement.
{"material": "amorphous Zr₃₈Hf₃₇Ti₂₅ oxide", "family": "amorphous high-κ oxides", "design": {"base": "Ti", "second": "Hf", "second_percent": 37, "third": "Zr", "third_percent": 38, "fourth": null, "fourth_percent": 0, "nitrogen": 0}, "nominal_atomic_percent": {"Hf": 12.33, "O": 66.67, "Ti": 8.33, "Zr": 12.67}, "method": "The learned potential PET-MAD-S 1.6 cooled 6 melts of about 100 atoms (starting temperature 4000 to 4400 K) at 88 to 98 K/ps, with its pressure corrected to DFT's, to 45% of their starting temperature, and then to 300 K in a few ps. r²SCAN+rVV10 then relaxed each glass's atoms and volume at 0 K. Springs kept the hot anions from pairing. So fast a quench leaves more disorder than a real glass has, and the composition may really crystallise or unmix. VASP then calculated the cells in r²SCAN+rVV10 at one k-point, without spin. A cell counts as relaxed if no force is over 0.15 eV/Å. A learned potential proposes how the ions follow a strain or a field, and directions in which it slides are pinned. That can leave one cell's modulus a fifth too high. The moduli are Voigt's averages, an upper bound. Neighbours are counted within 1.32 times the cation's usual distance to its three nearest anions, and their means are over the cations. The mean bond length averages each kind of bond's median. The formation energy is from the elements' crystals and molecules, whose runs had their own cutoff and k-meshes, with no correction. The electrons' responses are plain r²SCAN's. The spectrum is of independent electrons on a finer mesh, with the empty bands raised by HSE06's shift. Tauc's line is fitted where α is 30,000 to 200,000 per cm, and no gap is given where it ends well below the cells' lowest transitions. The index is at 633 nm, from ε∞ in a finite field, with that spectrum's dispersion.", "check_against_measurements": {"summary": "Against measurements on dense films and bulk glasses of oxides and oxynitrides, this method's mean error, and its root-mean-square error in a change, were: density 1% low and 5% (45 cases); Young's modulus 18% low and 21% (29 cases); index 1% high and 3% (34 cases); dielectric constant κ 3% low and 37% (76 cases); Tauc gap 13% low and 23% (31 cases, and 1 with no value). Over amorphous materials of all sorts, they were 1% high and 2% for 50 bond lengths, and 1% high and 13% for 53 coordination numbers. No formation energy or thermal conductivity was compared.", "properties": {"density": {"bar": "met", "least_change_taken_as_resolved": "12%"}, "Young's modulus": {"bar": "missed, with an error in a change of 21% (23% among films), against a bar of 11% and 64% for predicting no change", "least_change_taken_as_resolved": "26%"}, "refractive index": {"bar": "missed, with an error in a change of 4.1% among films, against a bar of 3.5% and 19% for predicting no change", "least_change_taken_as_resolved": "7%"}, "dielectric constant κ": {"bar": "missed, with an error in a change of 37% (45% among films), against a bar of 15% and 90% for predicting no change", "least_change_taken_as_resolved": "57%"}, "Tauc gap": {"bar": "missed, with an error in a change of 23%, against a bar of 9% and 39% for predicting no change", "least_change_taken_as_resolved": "26%"}, "mean bond length": {"bar": "missed, with an error in a change of 2.7% among films, against a bar of 2% and 22% for predicting no change", "least_change_taken_as_resolved": "4%"}, "mean coordination number": {"bar": "missed, with an error in a change of 13% (15% among films), against a bar of 10% and 69% for predicting no change", "least_change_taken_as_resolved": "17%"}}}, "known_limit": "In the comparison with measurements, five of nine films with much La or Zr had a calculated κ of 1.6 to 1.8 times the measured one, though two of LaLuO₃ had a third too little. So a rise in κ that comes from adding either may not be real.", "density_g_per_cm3": {"mean": 6.658, "standard_error": 0.048, "cells": 6}, "youngs_modulus_gpa": {"mean": 131.551, "standard_error": 1.22, "cells": 6}, "refractive_index": {"mean": 2.206, "standard_error": 0.01, "cells": 4}, "static_dielectric_constant": {"mean": 22.736, "standard_error": 0.741, "cells": 4}, "tauc_gap_ev": {"mean": 4.437, "standard_error": 0.018, "cells": 4}, "mean_coordination": {"mean": 6.29, "standard_error": 0.064, "cells": 6}, "mean_bond_length_angstrom": {"mean": 2.079, "standard_error": 0.006, "cells": 6}, "formation_energy_ev_per_atom": {"mean": -3.6, "standard_error": 0.005, "cells": 6}, "reuss_lower_bound_on_youngs_modulus_gpa": 116.901, "neighbours": {"Hf": {"O": {"number": 6.581, "median_distance_angstrom": 2.107}}, "O": {"Hf": {"number": 1.218, "median_distance_angstrom": 2.107}, "Ti": {"number": 0.685, "median_distance_angstrom": 1.924}, "Zr": {"number": 1.242, "median_distance_angstrom": 2.137}}, "Ti": {"O": {"number": 5.48, "median_distance_angstrom": 1.924}}, "Zr": {"O": {"number": 6.539, "median_distance_angstrom": 2.137}}}, "spectrum": {"note": "Near and below the gap it includes the defect states that so fast a quench leaves.", "photon_energy_ev": [3.4, 3.9, 4.4, 4.9, 5.4, 5.9, 6.4, 6.9, 7.4], "epsilon_2": [0.0, 0.0, 0.023, 0.403, 1.545, 2.647, 3.382, 4.203, 5.146]}, "notes_on_the_results": {"remarks": ["HSE06's highest filled and lowest empty levels at Γ, which may be a defect's, lie 4.27, 4.22, 4.45, 4.22 eV apart in the cells. It puts the six levels on each side of the gap 1.23 eV further apart, on average, than r²SCAN does.", "Tauc's line is fitted to the cells' mean r²SCAN spectrum of independent electrons, raised by that much, where α is 30,000 to 200,000 cm⁻¹. α first reaches 10,000 cm⁻¹ at 4.60 eV and 100,000 cm⁻¹ at 5.25 eV.", "The cells' own indices are 2.175, 2.213, 2.221, 2.216, and those cells' mean density is 6.643 g/cm³."]}, "run_times": ["melt and quench on the learned potential PET-MAD-S 1.6 (with VASP's single points, to correct its pressure), 6 runs (99 to 102 atoms): 7,710 to 10,504 s each on 4 vCPUs (AMD EPYC).", "r²SCAN+rVV10 relaxation in VASP, 6 runs (99 to 102 atoms): 421 to 2,692 s each on 16 vCPUs (AMD EPYC, Intel Xeon).", "r²SCAN response to a field in VASP, 4 runs (99 to 102 atoms): 1,242 to 2,756 s each on 16 vCPUs (AMD EPYC, Intel Xeon).", "r²SCAN+rVV10 force constants in VASP, 4 runs (99 to 102 atoms): 619 to 1,038 s each on 16 vCPUs (AMD EPYC, Intel Xeon).", "r²SCAN+rVV10 elastic constants in VASP, 6 runs (99 to 102 atoms): 1,069 to 2,001 s each on 16 vCPUs (AMD EPYC, Intel Xeon).", "HSE06 levels in VASP, 4 runs (99 to 102 atoms): 173 to 377 s each on 16 vCPUs (AMD EPYC, Intel Xeon).", "r²SCAN optical spectrum in VASP, 4 runs (99 to 102 atoms): 837 to 1,897 s each on 16 vCPUs (AMD EPYC, Intel Xeon)."]}